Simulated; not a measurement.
{"formula": "La3BiO7", "space_group": "Cmcm", "property": "band gap under pressure", "method": {"name": "r²SCAN, from cells of slightly less and more volume with the shape and atoms relaxed, at 0 K", "program": "dft", "known_error": "In our tests of r²SCAN on nine mostly stiff crystals without moments, the gap's dE/d ln V was on average 1.0 eV from the measured one and its dE/dP 7 meV per GPa, though a soft crystal's error per GPa can be many times that."}, "notes": ["The slopes leave out spin–orbit coupling, which can change them.", "The remaining notes are on the crystal's structure and ground state.", "The gap in r²SCAN is typically 20 to 30% too narrow, by our tests."], "structure": {"cell": {"a": 11.244, "b": 7.741, "c": 7.941}, "sites": [["La", "4a", 0, 0, 0], ["La", "8g", 0.229, 0.2903, 0.25], ["Bi", "4b", 0, 0.5, 0], ["O", "4c", 0, 0.4086, 0.25], ["O", "8g", 0.1312, 0.021, 0.25], ["O", "16h", 0.1284, 0.3075, 0.535]], "relaxed_in": "r²SCAN", "starting_structure": "a guess, made by putting other elements into another crystal's structure, and relaxing or resizing it with learned potentials"}, "values": {"gap_slope_with_pressure_meV_per_GPa": 28.4, "gap_slope_with_log_volume_eV": -3.3, "least_direct_gap_slope_with_log_volume_eV": -3.52, "hydrostatic_bulk_modulus_GPa": 116}, "ground_state": {"method": "r²SCAN", "program": "dft", "energy_above_hull_meV_per_atom": 10, "band_gap_eV": 1.91, "band_gap_with_spin_orbit_eV": 1.94, "magnetic_order": "none"}, "notes_on_the_results": {"notes": ["With 2% less and more volume (steps of 0.02 in ln V), and the shape and atoms relaxed, the pressure changes by +2.39 and −2.26 GPa, which is a bulk modulus of 116 GPa. Each 1% of volume changes a by 0.14%, b by 0.52% and c by 0.34%.", "The r²SCAN gap changes by +65 meV when squeezed and by −67 meV when stretched, so dE/d ln V is −3.30 eV and dE/dP is 28.4 meV per GPa.", "The least direct gap changes by +71 meV when squeezed and by −70 meV when stretched, so its dE/d ln V is −3.52 eV and its dE/dP is 30.2 meV per GPa.", "The remaining notes are on the crystal's structure and ground state.", "The crystal lies 10 meV per atom above another structure of this formula, one from Alexandria in space group Cmcm too but with its atoms arranged differently."]}, "run_times": {"this_property": ["r²SCAN relaxation in a fixed cell, 6 runs (22 atoms, 128 k-points): from 13 s (1 step) to 30 s (5 steps) on 16 vCPUs (AMD EPYC), summing to 2.2 min.", "r²SCAN single point with band energies, 3 runs (22 atoms, 36 k-points, bands at 36 k-points): 10 to 11 s each on 16 vCPUs (AMD EPYC), summing to 31 s.", "Together these used 43 vCPU-minutes."]}}